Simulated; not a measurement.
{"formula": "Na2Ba2B10O17(OH)2", "space_group": "C2", "property": "band gap under pressure", "method": {"name": "r²SCAN, from cells of slightly less and more volume with the shape and atoms relaxed, at 0 K", "program": "dft", "known_error": "In our tests of r²SCAN on nine mostly stiff crystals without moments, the gap's dE/d ln V was on average 1.0 eV from the measured one and its dE/dP 7 meV per GPa, though a soft crystal's error per GPa can be many times that."}, "notes": ["The remaining notes are on the crystal's structure and ground state.", "The gap in r²SCAN is typically 20 to 30% too narrow, by our tests."], "structure": {"cell": {"a": 11.452, "b": 6.678, "c": 9.339, "beta": 93.68}, "sites": [["Na", "2a", 0, -0.0026, 0], ["Na", "2a", 0, 0.4821, 0], ["Ba", "4c", 0.1685, 0.1899, 0.3934], ["H", "4c", 0.2119, 0.8559, 0.828], ["B", "4c", 0.0325, 0.5194, 0.6735], ["B", "4c", 0.0521, 0.8854, 0.6365], ["B", "4c", 0.1173, 0.7515, 0.23], ["B", "4c", 0.1637, 0.2086, 0.7245], ["B", "4c", 0.2485, 0.2507, 0.9721], ["O", "2b", 0, 0.9582, 0.5], ["O", "4c", 0.0295, 0.9024, 0.2491], ["O", "4c", 0.066, 0.3236, 0.6517], ["O", "4c", 0.069, 0.5475, 0.2591], ["O", "4c", 0.0942, 0.6741, 0.6232], ["O", "4c", 0.1404, 0.7506, 0.0718], ["O", "4c", 0.1501, 0.2236, 0.8834], ["O", "4c", 0.1588, 0.001, 0.6759], ["O", "4c", 0.2257, 0.7962, 0.3131], ["O", "4c", 0.2285, 0.2788, 0.1146]], "relaxed_in": "r²SCAN", "starting_structure": "a measured one from the Crystallography Open Database"}, "values": {"gap_slope_with_pressure_meV_per_GPa": 79.4, "gap_slope_with_log_volume_eV": -6.87, "least_direct_gap_slope_with_log_volume_eV": -6.87, "hydrostatic_bulk_modulus_GPa": 86.5}, "ground_state": {"method": "r²SCAN", "program": "dft", "energy_above_hull_meV_per_atom": 0, "band_gap_eV": 5.47, "magnetic_order": "none"}, "notes_on_the_results": {"notes": ["With 2% less and more volume (steps of 0.02 in ln V), and the shape and atoms relaxed, the pressure changes by +1.83 and −1.63 GPa, which is a bulk modulus of 86.5 GPa. Each 1% of volume changes a by 0.29%, b by 0.31% and c by 0.39%, and the angles too.", "The r²SCAN gap changes by +138 meV when squeezed and by −137 meV when stretched, so dE/d ln V is −6.87 eV and dE/dP is 79.4 meV per GPa.", "The gap stays direct, so the least direct gap has nearly the same slope."]}, "run_times": {"this_property": ["r²SCAN relaxation in a fixed cell, 9 runs (35 atoms, 120 k-points): from 37 s (3 steps) to 76 s (7 steps) on 16 vCPUs (AMD EPYC), summing to 8.0 min.", "r²SCAN single point with band energies, 3 runs (35 atoms, 30 k-points): from 16 s (bands at 40 k-points) to 21 s (bands at 56 k-points) on 16 vCPUs (AMD EPYC), summing to 57 s.", "Together these used 2.4 vCPU-hours."]}}